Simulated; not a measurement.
{"formula": "HfPd4Zn2Ga", "space_group": "P4/mmm", "property": "Bader charges", "method": {"name": "r²SCAN, with Bader's analysis of the density", "program": "our DFT code", "known_error": "In our tests on over 100 crystals, our DFT code's and VASP's mean charges of an element differed by 0.01 e in the median, and by about 0.3 e at most, in perchlorates, where our DFT code's match a calculation with all the electrons."}, "notes": ["A Bader charge is not an oxidation state: in a salt it's usually smaller, and in an alloy it also counts how the atoms share the space.", "Our own script averages the atoms' charges, and gives any maximum of the density on a bond between two like atoms of a non-metal or metalloid to those atoms.", "Electrons between the atoms, as in an electride, count as an atom's unless the density has a maximum there.", "The values leave out spin–orbit coupling."], "structure": {"cell": {"a": 4.465, "c": 6.065}, "sites": [["Hf", "1a", 0, 0, 0], ["Pd", "4i", 0, 0.5, 0.2627], ["Zn", "1b", 0, 0, 0.5], ["Zn", "1c", 0.5, 0.5, 0], ["Ga", "1d", 0.5, 0.5, 0.5]], "relaxed_in": "r²SCAN", "starting_structure": "a calculated one from the Open Quantum Materials Database"}, "values": {"mean_charges_e": {"Hf": 1.8, "Pd": -0.75, "Zn": 0.33, "Ga": 0.56}, "mean_basin_volumes_Å3": {"Hf": 12.6, "Pd": 17.9, "Zn": 12.1, "Ga": 12.5}}, "ground_state": {"method": "r²SCAN", "program": "our DFT code", "energy_above_hull_meV_per_atom": 65, "magnetic_order": "none"}, "run_times": {"this_property": ["Our DFT code, r²SCAN single point with Bader charges (8 atoms, 720 k-points): 26 s on 4 vCPUs (AMD EPYC)."]}}